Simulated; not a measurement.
{"formula": "Al2Se3", "space_group": "P3m1", "property": "relaxed structure and formation energy", "method": {"name": "r²SCAN+rVV10", "program": "dft", "known_error": "On layered crystals in our tests, it missed measured formation enthalpies by 0.08 eV per atom and volumes by 1.9% on average. Its competing phases and elements may have used any of our builds. Put on one zero, their energies agreed within 0.13 meV per atom in nine of ten, but about one magnetic run in fifty ended in another state."}, "notes": ["The hull is built from a list of measured and predicted phases of these elements, in the same method. Most of those were relaxed by a learned potential and then loosely by DFT, which in a few left the potential's cell as it was.", "A label such as Al1 counts that element's sites, in the structure's order.", "The formation energy is relative to fcc Al and trigonal Se.", "The gap in r²SCAN+rVV10 is typically 20 to 30% too narrow, by our tests."], "values": {"formation_energy_eV_per_atom": -0.974, "energy_above_hull_meV_per_atom": 22, "cohesive_energy_eV_per_atom": 4.09, "band_gap_eV": 1.77, "gap_is_direct": false, "least_direct_gap_eV": 2.27, "density_g_per_cm3": 4.21, "volume_Å3_per_atom": 22.96, "magnetic_order": "none", "dimensions_of_bonding": 2, "is_polar": true, "nearest_neighbours_Å": {"Al–Se": 2.33}, "neighbours": {"Al1": "4 Se (1 at 2.33 and 3 at 2.42 Å) [AlSe₄ tetrahedron, angles 102 to 117°]", "Al2": "6 Se (3 at 2.49 and 3 at 2.66 Å) [AlSe₆ octahedron, angles 86 to 98°]", "Se1": "4 Al (1 at 2.33 and 3 at 2.66 Å)", "Se2": "3 Al at 2.42 Å", "Se3": "3 Al at 2.49 Å"}, "shortest_distances_of_other_pairs_Å": {"Al–Al": 3.75}, "lowest_mixture_of_other_formulas": [{"formula": "Al7Se10", "space_group": "R32", "share_of_atoms": 0.971, "formation_energy_eV_per_atom": -0.971, "structure_is_by_analogy": true}, {"formula": "Se", "share_of_atoms": 0.029}], "energy_above_that_mixture_meV_per_atom": -31}, "measured": ["Measured on Al2Se3 (defect wurtzite, P63mc): band gap 3.1 eV (300 K).", "Measured on Al2Se3 (wurtzite, P63mc): band gap 3.1 eV (298 K).", "Measured on Al2Se3 (α): band gap 3.1 eV.", "Measured on Al2Se3 (phase not stated): cohesive energy 3.93 eV per atom (heats of formation).", "Measured on Al2Se3 (defect wurtzite, P63mc): density 3.91 g/cm³.", "Measured on Al2Se3 (α): density 3.91 g/cm³.", "Measured on Al2Se3 (phase not stated): formation enthalpy -135 kcal/mol, or -1.17 eV/atom (298 K).", "Measured on Al2Se3 (hexagonal): formation enthalpy -567 kJ/mol (298.15 K).", "Measured on Al2Se3 (phase not stated): formation enthalpy -135 kcal/mol (298 K).", "Measured on Al2Se3 (Cc): volume 24.63 Å³/atom (diffraction)."], "structure": {"cell": {"a": 3.751, "c": 9.421}, "sites": [["Al", "1a", 0, 0, 0], ["Al", "1b", "1/3", "2/3", 0.4106], ["Se", "1a", 0, 0, 0.2471], ["Se", "1b", "1/3", "2/3", 0.8849], ["Se", "1c", "2/3", "1/3", 0.5415]], "relaxed_in": "r²SCAN+rVV10", "before_relaxation": {"source": "a calculated one from the Alexandria database", "space_group": "Cm", "cell": {"a": 6.563, "b": 3.79, "c": 10.024, "beta": 91.09}, "sites": [["Al", "2a", 0, 0, 0], ["Al", "2a", 0.3456, 0, 0.3894], ["Se", "2a", 0.0073, 0, 0.2342], ["Se", "2a", 0.3302, 0, 0.8889], ["Se", "2a", 0.6826, 0, 0.5132]]}}, "notes_on_the_results": {"notes": ["DFT reaches this structure both by itself and after a learned potential has taken the relaxation's first steps. No distortion of lower symmetry was looked for, except any that an order of spins or orbitals brings, so the crystal may be unstable against one.", "The crystal's relaxation began in space group Cm with 5 atoms in the primitive cell, and ended within 0.03 Å of the higher symmetry of space group P3m1.", "Through its 4 Se, Al1 shares corners with 9 Al (Al–Se–Al 102 to 125°). Through its 6 Se, Al2 shares edges with 6 Al, and corners with 3 Al (Al–Se–Al 125°).", "The strongest bonds, judged by their lengths, form layers, and the shortest contact between those is Se–Se at 3.89 Å.", "The crystal lies 22 meV per atom above another structure of this formula, one built by analogy with a form of GaCrSe₃, in space group Pnma. That structure has a formation energy of −0.996 eV per atom and 23.8 Å³ per atom, and is listed with 20 atoms in its primitive cell. On its own mesh of k-points, that structure's gap is 2.8 eV in r²SCAN+rVV10.", "Another structure of this formula, a measured one (COD 2310488) in space group Cc, lies 16 meV per atom below the crystal.", "No moments survive from a start with parallel spins.", "The band gap is indirect, from a point near k = (0.12, 0, 0.38) to M. The least direct gap lies at M. Here k is in the reciprocal axes of the conventional cell."]}, "run_times": {"relaxation_and_ground_state": ["The learned potential PET-MAD, first guess at the structure, which DFT may not use (5 atoms): 14 s on 4 vCPUs (Intel Xeon).", "r²SCAN+rVV10 single point, 2 runs (5 atoms, 72 k-points, spin-polarised): 8 to 11 s each on 4 vCPUs.", "r²SCAN+rVV10 relaxation, 3 runs (5 atoms): from 10 s (42 k-points, 7 steps) to 18 s (72 k-points, 8 steps) on 4 vCPUs, summing to 42 s.", "r²SCAN+rVV10 relaxation (5 atoms, 336 k-points, 6 steps): 11 s on 16 vCPUs (AMD EPYC).", "r²SCAN+rVV10 single point with band energies, 3 runs (5 atoms, 72 k-points): from 8 s (bands at 26 k-points) to 22 s (bands at 165 k-points) on 4 vCPUs, summing to 41 s.", "Together these used 11 vCPU-minutes."]}}